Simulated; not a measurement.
{"formula": "YPdSn", "space_group": "Pnma", "property": "surface energy and work function", "of": {"face": "(1 0 1)", "termination": "Y, with YPdSn at 0.09 Å beneath it as cut"}, "method": {"name": "r²SCAN on a slab", "program": "dft", "known_error": "In our r²SCAN tests, work functions were 0.2 eV too low on average and up to 0.7 (37 faces of 16 crystals), and five elements' mean surface energies within 21% of measurement; compounds' are untested."}, "notes": ["The surface stress is rough: in our test on one face of a metal, it went from 0.8 to 1.9 N/m with the mesh and the thickness.", "The cut breaks 12.1 Y–Pd (3.11 to 3.35 Å), 12.1 Y–Sn (3.26 to 3.28 Å), 4.0 Pd–Sn (2.71 Å) and 4.0 Y–Y (3.68 Å) bonds per nm², for the two new faces together.", "The slab is bare and stoichiometric. A learned potential (PET-OMat) chose its cut and starting positions, from which r²SCAN relaxed it. A reconstruction may have been missed, and no other thickness was tried.", "The values leave out spin–orbit coupling."], "values": {"surface_energy_J_per_m2": 1.07, "work_function_eV": 3.34, "tensile_surface_stress_averaged_over_directions_N_per_m": 0.5, "outer_atoms_move_out_from_slab_middle_A": {"Y": -0.2}}, "structure": {"cell": {"a": 7.228, "b": 4.617, "c": 7.933}, "sites": [["Y", "4c", 0.0087, 0.25, 0.2071], ["Pd", "4c", 0.2985, 0.25, 0.9167], ["Sn", "4c", 0.1959, 0.25, 0.5883]], "relaxed_in": "r²SCAN", "starting_structure": "a calculated one from the Materials Project", "slab": {"atoms": 24, "thickness_A": 10.7, "surface_cell": {"a": 4.62, "b": 10.73, "gamma": 90.0}}}, "ground_state": {"method": "r²SCAN", "program": "dft", "energy_above_hull_meV_per_atom": 0, "magnetic_order": "none"}, "run_times": {"this_property": ["The learned potential PET-OMat, first guess at the structure, which DFT may not use (12 atoms): 7 s on 4 vCPUs (AMD EPYC).", "The learned potential PET-OMat, screening and relaxations of candidate slabs, 3 runs (at most 112 atoms): from 36 s (1 face) to 2.7 min (13 faces) on 16 vCPUs, summing to 4.1 min.", "r²SCAN relaxation in a fixed cell, 4 runs (24 atoms, cell with vacuum, 5 steps): from 25 s to 59 s (both of those: 40 k-points) on 16 vCPUs, summing to 3.3 min.", "r²SCAN single point, 7 runs: from 23 s (24 atoms, 72 k-points, cell with vacuum) to 41 s (12 atoms, 936 k-points) on 16 vCPUs, summing to 3.6 min.", "Together these used 2.9 vCPU-hours.", "These runs were for 4 cuts of its faces together."]}}